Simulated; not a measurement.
{"material": "amorphous Sn₃₄Ga₃₃Zn₃₃ oxide", "nominal_atomic_percent": {"Ga": 13.17, "O": 60.08, "Sn": 13.57, "Zn": 13.17}, "how_its_cells_were_made": "The learned potential PET-MAD-S 1.6 cooled 6 melts of about 101 atoms (starting temperature 3300 to 3600 K) at 73 to 79 K/ps, with its pressure corrected to DFT's, to 45% of their starting temperature, and then to 300 K in a few ps. VASP, in r²SCAN+rVV10 without spin, then relaxed each glass's atoms and volume at 0 K. Springs kept the hot anions from pairing. So fast a quench leaves more disorder than a real glass has, and the composition may really crystallise or unmix.", "cell": "Number 3 of 6. One cell's values scatter about the glass's.", "atoms_in_the_cell": {"Ga": 12, "O": 59, "Sn": 14, "Zn": 13}, "structure": {"method": "A learned potential's quench, last relaxed in r²SCAN+rVV10 by our DFT code.", "cubic_cell_side_angstrom": 10.574, "positions_angstrom": {"Ga": [[0.27, 7.81, 9.92], [2.2, 3.06, 5.4], [3.83, 0.25, 6.69], [1.2, 2.52, 2.87], [2.17, 5.42, 3.67], [10.17, 1.08, 5.65], [4.87, 3.71, 7.05], [3.65, 6.97, 1.84], [9.85, 0.38, 8.79], [4.45, 4.04, 0.32], [6.52, 7.43, 0.83], [4.66, 1.39, 4.05]], "O": [[5.98, 0.11, 4.15], [0.63, 2.32, 4.69], [5.34, 7.72, 2.17], [1.43, 8.58, 8.6], [10.08, 1.76, 7.41], [3.35, 2.58, 0.52], [6.15, 1.03, 0.47], [7.11, 3.12, 7.64], [1.21, 0.8, 2.32], [5.41, 3.17, 5.3], [2.73, 3.49, 3.57], [5.64, 8.13, 5.28], [6.63, 8.98, 10.4], [8.32, 6.21, 6.59], [3.82, 5.83, 4.44], [6.43, 6.32, 9.89], [3.0, 6.58, 7.47], [0.22, 7.48, 6.24], [6.24, 3.6, 0.01], [1.12, 6.13, 9.83], [0.09, 8.99, 2.71], [2.93, 3.76, 6.91], [1.45, 3.49, 9.36], [8.97, 3.88, 9.66], [8.42, 0.84, 5.09], [8.83, 1.37, 1.29], [8.0, 3.17, 3.06], [9.29, 7.21, 9.08], [4.58, 2.33, 8.4], [10.02, 9.8, 7.34], [5.21, 2.57, 2.73], [2.34, 0.5, 7.74], [3.82, 4.84, 9.36], [3.51, 0.16, 10.19], [9.62, 9.58, 10.24], [2.03, 6.0, 2.0], [9.58, 6.21, 3.74], [3.36, 1.46, 5.34], [0.81, 10.26, 5.11], [3.72, 0.11, 2.91], [1.5, 8.71, 0.54], [1.24, 4.94, 5.1], [4.48, 8.51, 8.39], [4.6, 5.17, 1.77], [8.0, 0.8, 9.18], [7.4, 8.96, 7.41], [0.56, 1.13, 9.96], [8.12, 6.82, 1.66], [7.93, 9.67, 2.4], [6.69, 5.28, 4.1], [3.13, 9.19, 5.93], [2.99, 8.15, 3.33], [9.02, 3.78, 5.7], [5.63, 0.19, 7.04], [3.87, 7.29, 0.0], [8.4, 8.55, 5.01], [5.5, 5.49, 7.13], [0.04, 4.88, 7.44], [0.33, 3.58, 1.69]], "Sn": [[7.87, 10.35, 0.48], [9.05, 7.96, 7.21], [4.74, 6.5, 8.74], [10.02, 5.58, 5.59], [1.32, 9.16, 6.73], [3.01, 8.89, 9.79], [6.92, 9.81, 5.65], [2.51, 1.79, 9.36], [1.91, 5.08, 8.23], [8.98, 8.08, 3.14], [1.85, 9.76, 3.39], [4.96, 4.4, 3.61], [9.12, 3.5, 7.69], [6.42, 2.11, 9.23]], "Zn": [[8.23, 5.68, 9.67], [1.25, 4.85, 0.63], [6.6, 6.44, 5.66], [10.02, 2.63, 0.25], [8.41, 1.0, 3.18], [4.93, 9.0, 3.53], [6.92, 2.63, 1.58], [8.23, 5.11, 2.81], [3.87, 7.31, 5.8], [6.07, 9.54, 8.63], [7.35, 3.31, 4.94], [0.39, 10.31, 0.93], [4.28, 0.97, 1.24]]}}, "density": {"method": "The volume that VASP's r²SCAN+rVV10 gave after the learned potential's quench.", "known_error": "It was 4% from the measured density (root mean square) in 45 oxide glasses and dense films.", "g_per_cm3": 6.03}, "thermal_conductivity": {"method": "Calculated by the harmonic theory of Allen and Feldman, in r²SCAN+rVV10 without spin, by our plane-wave PAW DFT code. That relaxed the cell's atoms again at its volume, to 0.003 eV/Å, and found its force constants by perturbation theory, at 500 eV and Γ. They were interpolated to 4×4×4 wavevectors, with the long-ranged forces of the Born charges. A mode's diffusivity sums its couplings to the others by the heat flux, and we gave that sum's delta function a Gaussian's standard deviation of 1.1 meV, which is four spacings of the lower half of the modes. The modes have Bose–Einstein statistics, and the structure is frozen at every temperature. Anharmonicity, the long free paths of sound waves, any electrons' heat and a film's interfaces are left out.", "known_error": "It usually reads low, and it failed its check on films. For about 55 bulk oxide glasses at room temperature, it gave a median 0.8 of the measured value, and 0.65 to 1.1 for eight in ten. About a quarter of those were measured as diffusivities, which we multiplied by our own heat capacities. For 19 oxide and nitride films the median was 0.8 too, but that range was 0.5 to 1.6, and it predicted the changes between one laboratory's films no better than assuming none. In–Zn and In–Ga–Zn oxides read 0.45 to 0.75, and no oxide of Hf or Zr could be checked. Other temperatures are nearly unchecked, and the cold values can be much lower still, as Si₃N₄'s was at 100 K.", "at_300_k_w_per_m_k": 0.813, "along_x_y_and_z_at_300_k_w_per_m_k": [0.754, 0.854, 0.831], "by_temperature_w_per_m_k": {"100 K": 0.455, "150 K": 0.599, "200 K": 0.697, "250 K": 0.765, "300 K": 0.813, "400 K": 0.871, "500 K": 0.903, "600 K": 0.922}}, "dielectric_response": {"method": "Perturbation theory in r²SCAN+rVV10 by our DFT code, on a shifted 2×2×2 mesh, with the ions' part from the harmonic modes at Γ. One soft mode can dominate that part in a cell.", "known_error": "These weren't themselves checked against measurements. In 356 oxide cells both constants were a median 2% above those of a method in VASP, whose static constant erred by about 25% against measured oxides. That one was 1.6 to 1.8 times too high for five of nine films with much La or Zr, and only 0.4 to 0.6 of the four highest measured constants, those of Nb₂O₅, SrTa₂O₆, LaLuO₃ and a bismuth borate.", "electronic_dielectric_constant": 4.12, "static_dielectric_constant": 15.0, "mean_born_charges_e": {"Ga": 3.01, "O": -2.04, "Sn": 3.98, "Zn": 2.19}}, "run_times": ["r²SCAN+rVV10 relaxation, perturbation theory with a field and Allen–Feldman sums in our DFT code (98 atoms): 611 s on 16 vCPUs (AMD EPYC)."]}